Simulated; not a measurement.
{"formula": "BaTiCuAs2", "space_group": "I-4m2", "property": "magnetic ordering temperature, exchange couplings and magnons", "method": {"name": "r²SCAN linear response, with a classical Monte Carlo", "program": "The DFT code and UppASD 6.0.2"}, "notes": ["The spins are turned slightly, with all the electrons free to relax, and the energy is mapped on E = −Σ J e·e over pairs of unit vectors, so a positive J favours parallel spins.", "The Curie–Weiss temperature is much rougher than an ordering temperature, and can have the wrong sign where couplings compete.", "A coupling's neighbours are the number of such pairs that an atom of its first site has, on average.", "The remaining notes are on the crystal's structure and ground state.", "r²SCAN can give a metal moments that are too large, or that the real one lacks, and can choose the wrong order."], "caution": "Some of these results are doubtful; see the notes after them.", "values": {"curie_temperature_K": 137, "mean_field_temperature_K": 333, "curie_weiss_temperature_K": 333, "model_keeps_the_order": true, "magnon_bandwidth_meV": 568, "mean_spins_with_what_they_induce_μB": {"Ti": 0.83}, "chief_couplings": [{"pair": "Ti–Ti", "distance_Å": 4.08, "neighbours": 4, "J_meV": 29.3}, {"pair": "Ti–Ti", "distance_Å": 5.77, "neighbours": 4, "J_meV": -4.9}, {"pair": "Ti–Ti", "distance_Å": 7.36, "neighbours": 8, "J_meV": -0.7}, {"pair": "Ti–Ti", "distance_Å": 8.17, "neighbours": 4, "J_meV": -3.8}, {"pair": "Ti–Ti", "distance_Å": 9.36, "neighbours": 16, "J_meV": 0.5}]}, "structure": {"cell": {"a": 4.083, "c": 13.544}, "sites": [["Ba", "2a", 0, 0, 0], ["Ti", "2c", 0, 0.5, 0.25], ["Cu", "2d", 0, 0.5, 0.75], ["As", "4e", 0, 0, 0.3575]], "relaxed_in": "r²SCAN", "starting_structure": "a calculated one from the Alexandria database"}, "ground_state": {"method": "r²SCAN", "program": "dft", "energy_above_hull_meV_per_atom": 0, "magnetic_order": "ferromagnetic", "kind_of_order_is_decided_in_this_method": false}, "notes_on_the_results": {"notes": ["In this calculation it is a metal.", "All of one atom's couplings add up to: Ti +86.0 meV. The model fades them out between 12 and 24 Å, and each sum is of the faded ones, though the chief couplings are given whole.", "In the model this order is stable against every small turn, so no spiral, canting or other order lies lower.", "Moments this small change their size as they turn, which the model leaves out, so the temperatures may be wrong by a factor of two or more. Couplings that oppose this order cancel 35% of those that favour it. The Monte Carlo's figure is sensitive to errors in that share.", "The magnons are from linear spin-wave theory without anisotropy, and the stiffness D of ħω = Dq² is 229 meV Å², the geometric mean of three principal values that run from 39 to 560. That is an exchange stiffness A of 0.67 pJ/m. But the long waves depend too much on distant couplings for that to be given as a value. The higher magnons would be broadened by the electrons' spin flips. The model holds these small moments at a fixed size, so its magnons may be far off.", "The response is on a k-mesh of 864 points, with a smearing of 0.1 eV.", "A metal's distant couplings converge slowly. In our test on 142 metals of up to 16 atoms, by the force theorem, a k-mesh 1.5 times as fine, with the couplings faded out by 36 Å, changed the mean-field temperature by a median 1%. It changed those stiffnesses and magnon speeds that we would give as values by a median 3%, and one in ten by over 14%, and it reversed the order's stability against small turns in 9 of the metals.", "The remaining notes are on the crystal's structure and ground state.", "The magnetic order is undecided, since the lowest states are too close to rank with confidence."]}, "run_times": {"this_property": ["r²SCAN single point (5 atoms, 147 k-points, spin-polarised, light settings): 10 s on 4 vCPUs (AMD EPYC).", "r²SCAN single point with exchange couplings (5 atoms, 864 k-points, spin-polarised): 5.6 min on 4 vCPUs (Intel Xeon).", "UppASD, classical Heisenberg Monte Carlo temperature scan with the model's ground state and spin waves (1 spin and 251 couplings per cell, supercells of some thousands of spins): 4.2 min on 2 vCPUs (AMD EPYC).", "Together these used 32 vCPU-minutes."]}}